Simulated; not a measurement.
{"formula": "K3La3CeS8", "space_group": "R-3m", "property": "Bader charges", "method": {"name": "r²SCAN+rVV10, with Bader's analysis of the density", "program": "our DFT code", "known_error": "In our tests on over 100 crystals, our DFT code's and VASP's mean charges of an element differed by 0.01 e in the median, and by about 0.3 e at most, in perchlorates, where our DFT code's match a calculation with all the electrons."}, "notes": ["Sites are numbered by element in the order of the structure's list, and are given only where an element's atoms differ by 0.05 e or more.", "A Bader charge is not an oxidation state: in a salt it's usually smaller, and in an alloy it also counts how the atoms share the space.", "Our own script averages the atoms' charges, and gives any maximum of the density on a bond between two like atoms of a non-metal or metalloid to those atoms.", "The remaining notes are on the crystal's structure and ground state.", "r²SCAN leaves the 4f electron of trivalent Ce at the Fermi level, which can make an insulator a metal. A partly filled 4f shell has several states in r²SCAN, and a calculation can end in one that is up to 0.1 eV per atom above the lowest.", "The gap in r²SCAN+rVV10 is typically 20 to 30% too narrow, by our tests."], "caution": "The crystal's structure or ground state is in some doubt; see the notes after the results.", "values": {"mean_charges_e": {"K": 0.82, "La": 1.93, "Ce": 1.97, "S": -1.28}, "charges_of_unlike_sites_e": {"S1": -1.36, "S2": -1.25}, "mean_basin_volumes_Å3": {"K": 21.9, "La": 21.6, "Ce": 18.6, "S": 36.2}}, "structure": {"cell": {"a": 8.463, "c": 21.867}, "sites": [["K", "9d", 0.5, 0, 0.5], ["La", "9e", 0.5, 0, 0], ["Ce", "3a", 0, 0, 0], ["S", "6c", 0, 0, 0.2628], ["S", "18h", 0.1584, 0.8416, 0.0669]], "relaxed_in": "r²SCAN+rVV10", "starting_structure": "a calculated one from the Alexandria database"}, "ground_state": {"method": "r²SCAN+rVV10", "program": "our DFT code", "energy_above_hull_meV_per_atom": 39, "magnetic_order": "none"}, "notes_on_the_results": {"notes": ["The basins leave out 3% of the cell, where the density is under 0.001 electrons per bohr³.", "The remaining notes are on the crystal's structure and ground state.", "Its Ce comes out tetravalent, with no moment, which is doubtful in a compound without N, O, F or Cl: in our tests Ce was trivalent in all 30 such compounds that had a gap and a measured structure, though most of their formulas ask for that. So the real crystal, if it exists, may have moments on Ce, and then a narrower gap or none, whatever the method's usual error."]}, "run_times": {"this_property": ["Our DFT code, r²SCAN+rVV10 single point with Bader charges (15 atoms, 108 k-points): 61 s on 4 vCPUs (Intel Xeon)."]}}